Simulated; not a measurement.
{"material": "P6₃/mmc V₂AlC(0001) on Fm-3m ScAs(100)", "family": "joints between two conductors", "design": {"substrate": "ScAs", "film": "V2AlC", "fit": 1}, "method": "One abrupt interface between two stoichiometric slabs in vacuum, at 0 K, with the film strained to the substrate. Indices are on the axes of each space group's standard setting. Each crystal was relaxed beforehand in r²SCAN+rVV10 in VASP. The learned potential PET-MAD ranked its faces and endings, and with D3 chose the arrangement, and but for magnetic metals and some other magnets set the film's thinning and inner displacements and each slab's far face, which DFT holds as they are. r²SCAN+rVV10 in our DFT code (PAW, 480 eV, dipole correction) relaxed up to 6 Å on each side of the interface, and the same atoms of each slab alone, for up to three pairs of endings. The values are those of the pair with the highest work of separation less the cost of its two cuts, which is the potential's less what the bare slabs gain in DFT.", "check_against_measurements": {"summary": "The works were compared with published values for 30 pairs. The 6 pairs of solid elements, whose values rest on estimated surface energies, were 0.27 J/m² off (root mean square), but the 24 of a metal on a carbide, nitride or boride, mostly measured as liquid drops and then raised by 28% (the median by which the solid metals' calculated surface energies exceed their liquids' measured surface tensions), were 1.3 J/m² too high on average, and their differences hardly beat predicting none (1.15 against 1.26 J/m²). The work functions of 41 faces, nearly all of elements, were 0.31 eV off, and 0.11 eV too low on average. Works between other compounds, and the distance, are unchecked. About a fifth of the library was added after this comparison: most of its magnets, ordered alloys and semimetals, every crystal of over 24 atoms, and those with Pr, Nd or a noble gas.", "properties": {"work of separation": {"bar": "missed, with an error in a change of 1.18 J/m², against a bar of 0.45 and 1.44 for predicting no change", "least_change_taken_as_resolved": "1.45 J/m²"}, "contact potential": {"bar": "missed, with an error in a change of 0.41 eV, against a bar of 0.30 and 0.82 for predicting no change", "least_change_taken_as_resolved": "0.45 eV"}}}, "warnings": ["Nothing tests how far the two crystals would react in time, or whether this interface could be grown. Other faces, endings or oxygen contents can give very different values."], "caution": "Some of these results are doubtful; see the notes after them.", "substrate": {"formula": "ScAs", "space_group": "Fm-3m", "lattice_lengths_A": [5.47, 5.47, 5.47], "face": "(100)", "cells_in_the_ending": 1, "outer_planes_before_relaxing": "ScAs, ScAs at 2.7 Å", "on_the_relaxed_bare_face": "each element's outermost atom lies at a depth of 0.0 Å for As and 0.2 Å for Sc", "bare_work_function_eV": 4.34}, "film": {"formula": "V2AlC", "space_group": "P6_3/mmc", "lattice_lengths_A": [2.88, 2.88, 13.097], "face": "(0001)", "cells_in_the_ending": 1, "outer_planes_before_relaxing": "V, C at 1.1 Å, V at 2.3 Å", "on_the_relaxed_bare_face": "each element's outermost atom lies at a depth of 0.0 Å for V, 1.1 Å for C and 4.4 Å for Al", "note": "The lattice lengths are the unstrained crystal's, and the bare levels the strained film's.", "bare_work_function_eV": 4.96}, "fit": "15 cells of V₂AlC(0001) on 7 of ScAs(100), with [1-210] along [01-3], in 104.7 Å² and 190 atoms; the film is strained by +0.5% and −3.3% in the plane and +0.8% along its normal", "values": {"work_of_separation_J_per_m2": 3.06, "shortest_distance_across_A": 2.46, "contact_potential_eV": 0.61}, "standard_errors": {}, "definitions": {"work_of_separation_J_per_m2": "The energy to part the interface into two relaxed slabs, with the film still strained.", "shortest_distance_across_A": "The shortest distance between an atom of the substrate and one of the film.", "contact_potential_eV": "The film's work function less the substrate's, on the bare faces that join."}, "search": ["the learned potential PET-MAD, with D3's dispersion, relaxed 32 placings of 2 pairs of endings, and has a work of separation of 3.63 J/m² for this one", "ScAs ends, before relaxing and in one cell of its face, in ScAs, ScAs at 2.7 Å", "V₂AlC ends, before relaxing and in one cell of its face, in V, C at 1.1 Å, V at 2.3 Å"], "other_endings": [], "bonding": "shortest distance across 2.46 Å (V–As, the film's atom first); contacts within 1.17 times their covalent radii and 0.7 Å of both atoms' shortest: V–As 18.1 per nm² at 2.46–3.02 Å, V–Sc 14.3 per nm² at 2.78–3.37 Å", "structure": {"cell_A": [[3.868, 7.736, 0.0], [-11.604, 3.868, 0.0], [0.0, 0.0, 38.4]], "symbols": "Sc As Sc As Sc As Sc As Sc As Sc As Sc As Sc As Sc As Sc As Sc As Sc As Sc As Sc As Sc As Sc As Sc As Sc As Sc As Sc As Sc As Sc As Sc As Sc As Sc As Sc As Sc As Sc As Sc As Sc As Sc As Sc As Sc As Sc As Sc As Al V C V Al V C V Al V C V Al V C V Al V C V Al V C V Al V C V Al V C V Al V C V Al V C V Al V C V Al V C V Al V C V Al V C V Al V C V Al V C V Al V C V Al V C V Al V C V Al V C V Al V C V Al V C V Al V C V Al V C V Al V C V Al V C V Al V C V Al V C V Al V C V Al V C V", "substrate_atoms": 70, "positions_from_the_learned_potential_A": [[-7.74, 3.87, 7.15], [-5.8, 5.8, 6.97], [-5.8, 5.8, 9.77], [-7.74, 3.87, 9.79], [-7.74, 3.87, 12.51], [-5.8, 5.8, 12.51], [-5.83, 5.77, 15.24], [-7.74, 3.82, 15.22], [-7.75, 3.68, 17.83], [-5.95, 5.78, 18.2], [-7.74, 7.74, 7.15], [-5.8, 9.67, 6.97], [-5.8, 9.67, 9.77], [-7.74, 7.74, 9.79], [-7.74, 7.74, 12.51], [-5.8, 9.67, 12.51], [-5.82, 9.67, 15.26], [-7.74, 7.74, 15.17], [-7.74, 7.78, 17.74], [-5.89, 9.62, 18.18], [-3.87, 3.87, 7.15], [-1.93, 5.8, 6.97], [-1.93, 5.8, 9.77], [-3.87, 3.87, 9.79], [-3.87, 3.87, 12.51], [-1.93, 5.8, 12.51], [-1.93, 5.79, 15.22], [-3.91, 3.83, 15.21], [-3.97, 3.9, 17.83], [-1.93, 5.78, 17.8], [-3.87, 7.74, 7.15], [-5.8, 1.94, 6.97], [-5.8, 1.94, 9.77], [-3.87, 7.74, 9.79], [-3.87, 7.74, 12.51], [-1.93, 9.67, 12.51], [-1.94, 9.61, 15.25], [-3.91, 7.72, 15.19], [-3.96, 7.56, 17.78], [-1.98, 9.39, 18.27], [-0.0, 0.0, 7.15], [-9.67, 5.8, 6.97], [-9.67, 5.8, 9.77], [-0.0, 0.0, 9.79], [0.0, 0.0, 12.51], [-9.67, 5.8, 12.51], [-9.64, 5.8, 15.26], [0.01, 0.05, 15.22], [0.04, 0.16, 17.82], [-9.53, 5.84, 18.21], [-0.0, 3.87, 7.15], [1.94, 5.8, 6.97], [1.93, 5.8, 9.77], [-0.0, 3.87, 9.79], [0.0, 3.87, 12.51], [1.93, 5.8, 12.51], [1.96, 5.84, 15.24], [0.04, 3.88, 15.2], [0.12, 4.01, 17.8], [2.07, 5.86, 18.18], [-0.0, 7.74, 7.15], [-1.93, 1.94, 6.97], [-1.93, 1.94, 9.77], [-0.0, 7.74, 9.79], [0.0, 7.74, 12.51], [-1.93, 1.93, 12.51], [-1.92, 1.98, 15.26], [0.03, 7.76, 15.21], [0.07, 7.67, 17.81], [-1.9, 2.18, 18.26], [-4.95, 8.82, 31.43], [-3.48, 8.13, 29.22], [-3.56, 9.77, 28.08], [-4.93, 8.82, 26.93], [-3.45, 8.13, 24.77], [-4.94, 8.82, 22.61], [-3.55, 9.81, 21.49], [-3.41, 8.22, 20.38], [-7.79, 8.56, 31.43], [-6.32, 7.87, 29.22], [-6.4, 9.51, 28.08], [-7.77, 8.56, 26.93], [-6.29, 7.88, 24.77], [-7.77, 8.55, 22.55], [-6.4, 9.5, 21.45], [-6.26, 7.88, 20.24], [-0.57, 6.76, 31.43], [0.9, 6.07, 29.22], [0.82, 7.7, 28.08], [-0.55, 6.76, 26.93], [0.93, 6.07, 24.77], [-0.57, 6.73, 22.61], [0.8, 7.69, 21.5], [0.87, 6.05, 20.37], [-3.41, 6.5, 31.43], [-1.93, 5.81, 29.22], [-2.02, 7.45, 28.08], [-3.39, 6.5, 26.93], [-1.91, 5.81, 24.77], [-3.37, 6.51, 22.6], [-2.01, 7.43, 21.44], [-1.94, 5.79, 20.23], [-6.24, 6.24, 31.43], [-4.77, 5.55, 29.22], [-4.85, 7.19, 28.08], [-6.22, 6.24, 26.93], [-4.74, 5.56, 24.77], [-6.23, 6.27, 22.57], [-4.82, 7.22, 21.44], [-4.73, 5.56, 20.37], [-9.08, 5.98, 31.43], [-7.61, 5.29, 29.22], [-7.69, 6.93, 28.08], [-9.06, 5.98, 26.93], [-7.58, 5.3, 24.77], [-9.04, 6.0, 22.58], [-7.69, 6.95, 21.37], [-7.63, 5.35, 20.23], [0.98, 4.43, 31.43], [-9.15, 7.61, 29.22], [2.37, 5.38, 28.08], [1.0, 4.44, 26.93], [-9.13, 7.62, 24.77], [1.01, 4.42, 22.59], [2.36, 5.37, 21.43], [-9.22, 7.62, 20.24], [-1.86, 4.18, 31.43], [-0.39, 3.49, 29.22], [-0.47, 5.12, 28.08], [-1.84, 4.18, 26.93], [-0.36, 3.49, 24.77], [-1.84, 4.19, 22.63], [-0.49, 5.09, 21.45], [-0.48, 3.41, 20.41], [-4.7, 3.92, 31.43], [-3.22, 3.23, 29.22], [-3.3, 4.87, 28.08], [-4.67, 3.92, 26.93], [-3.2, 3.23, 24.77], [-4.68, 3.95, 22.62], [-3.29, 4.86, 21.47], [-3.18, 3.19, 20.41], [-7.53, 3.66, 31.43], [-6.06, 2.97, 29.22], [-6.14, 4.61, 28.08], [-7.51, 3.66, 26.93], [-6.03, 2.98, 24.77], [-7.5, 3.71, 22.59], [-6.15, 4.65, 21.44], [-6.04, 3.02, 20.35], [-6.5, 11.14, 31.43], [-5.03, 10.45, 29.22], [-8.98, 4.35, 28.08], [-6.48, 11.14, 26.93], [-5.0, 10.46, 24.77], [-6.49, 11.13, 22.61], [-8.98, 4.37, 21.45], [-5.04, 10.46, 20.39], [-0.31, 1.86, 31.43], [-10.44, 5.04, 29.22], [1.08, 2.8, 28.08], [-0.29, 1.86, 26.93], [-10.42, 5.04, 24.77], [-0.28, 1.83, 22.65], [1.06, 2.8, 21.46], [-10.46, 5.03, 20.39], [-3.15, 1.6, 31.43], [-1.68, 0.91, 29.22], [-1.76, 2.55, 28.08], [-3.13, 1.6, 26.93], [-1.65, 0.91, 24.77], [-3.14, 1.58, 22.66], [-1.77, 2.49, 21.57], [-1.7, 0.88, 20.38], [-2.12, 9.08, 31.43], [-0.64, 8.39, 29.22], [-4.59, 2.29, 28.08], [-2.1, 9.08, 26.93], [-0.62, 8.39, 24.77], [-2.1, 9.09, 22.64], [-4.59, 2.32, 21.51], [-0.68, 8.43, 20.4], [2.27, 7.01, 31.43], [-7.87, 10.19, 29.22], [-0.21, 0.22, 28.08], [2.29, 7.02, 26.93], [-7.84, 10.2, 24.77], [2.29, 6.98, 22.61], [-0.22, 0.18, 21.47], [-7.86, 10.15, 20.26]], "relaxed_positions_A": [[-7.74, 3.87, 7.15], [-5.8, 5.8, 6.97], [-5.8, 5.8, 9.77], [-7.74, 3.87, 9.79], [-7.74, 3.87, 12.51], [-5.8, 5.8, 12.51], [-5.84, 5.77, 15.21], [-7.74, 3.83, 15.25], [-7.69, 3.65, 17.9], [-5.98, 5.79, 18.24], [-7.74, 7.74, 7.15], [-5.8, 9.67, 6.97], [-5.8, 9.67, 9.77], [-7.74, 7.74, 9.79], [-7.74, 7.74, 12.51], [-5.8, 9.67, 12.51], [-5.81, 9.68, 15.23], [-7.74, 7.74, 15.19], [-7.75, 7.77, 17.77], [-5.93, 9.64, 18.25], [-3.87, 3.87, 7.15], [-1.93, 5.8, 6.97], [-1.93, 5.8, 9.77], [-3.87, 3.87, 9.79], [-3.87, 3.87, 12.51], [-1.93, 5.8, 12.51], [-1.94, 5.8, 15.22], [-3.91, 3.84, 15.24], [-3.97, 3.95, 17.88], [-1.94, 5.79, 17.83], [-3.87, 7.74, 7.15], [-5.8, 1.94, 6.97], [-5.8, 1.94, 9.77], [-3.87, 7.74, 9.79], [-3.87, 7.74, 12.51], [-1.93, 9.67, 12.51], [-1.95, 9.64, 15.2], [-3.91, 7.72, 15.21], [-3.98, 7.54, 17.82], [-1.98, 9.38, 18.36], [-0.0, 0.0, 7.15], [-9.67, 5.8, 6.97], [-9.67, 5.8, 9.77], [-0.0, 0.0, 9.79], [0.0, 0.0, 12.51], [-9.67, 5.8, 12.51], [-9.65, 5.8, 15.21], [0.01, 0.04, 15.24], [-0.02, 0.19, 17.88], [-9.52, 5.84, 18.31], [-0.0, 3.87, 7.15], [1.94, 5.8, 6.97], [1.93, 5.8, 9.77], [-0.0, 3.87, 9.79], [0.0, 3.87, 12.51], [1.93, 5.8, 12.51], [1.96, 5.84, 15.21], [0.04, 3.88, 15.21], [0.12, 4.07, 17.82], [2.08, 5.87, 18.2], [-0.0, 7.74, 7.15], [-1.93, 1.94, 6.97], [-1.93, 1.94, 9.77], [-0.0, 7.74, 9.79], [0.0, 7.74, 12.51], [-1.93, 1.93, 12.51], [-1.93, 1.97, 15.21], [0.03, 7.77, 15.23], [0.07, 7.65, 17.86], [-1.89, 2.22, 18.36], [-4.93, 8.82, 31.48], [-3.46, 8.13, 29.27], [-3.54, 9.76, 28.14], [-4.91, 8.82, 26.99], [-3.43, 8.13, 24.83], [-4.92, 8.82, 22.66], [-3.54, 9.81, 21.55], [-3.42, 8.21, 20.45], [-7.77, 8.56, 31.48], [-6.3, 7.87, 29.27], [-6.38, 9.51, 28.14], [-7.75, 8.56, 26.99], [-6.27, 7.88, 24.83], [-7.76, 8.55, 22.59], [-6.39, 9.48, 21.5], [-6.24, 7.87, 20.29], [-0.55, 6.75, 31.48], [0.92, 6.07, 29.27], [0.84, 7.7, 28.14], [-0.53, 6.76, 26.99], [0.95, 6.07, 24.83], [-0.56, 6.73, 22.66], [0.81, 7.67, 21.55], [0.85, 6.05, 20.41], [-3.38, 6.5, 31.48], [-1.91, 5.81, 29.27], [-1.99, 7.44, 28.14], [-3.36, 6.5, 26.99], [-1.89, 5.81, 24.83], [-3.36, 6.5, 22.65], [-2.0, 7.43, 21.51], [-1.95, 5.78, 20.29], [-6.22, 6.24, 31.48], [-4.75, 5.55, 29.27], [-4.83, 7.19, 28.14], [-6.2, 6.24, 26.99], [-4.72, 5.55, 24.83], [-6.22, 6.27, 22.63], [-4.81, 7.21, 21.51], [-4.74, 5.58, 20.41], [-9.06, 5.98, 31.48], [-7.59, 5.29, 29.27], [-7.67, 6.93, 28.14], [-9.04, 5.98, 26.99], [-7.56, 5.3, 24.83], [-9.02, 5.99, 22.63], [-7.69, 6.95, 21.42], [-7.63, 5.35, 20.26], [1.0, 4.43, 31.48], [-9.13, 7.61, 29.27], [2.39, 5.38, 28.14], [1.02, 4.43, 26.99], [-9.11, 7.62, 24.83], [1.01, 4.42, 22.64], [2.36, 5.36, 21.47], [-9.21, 7.6, 20.31], [-1.84, 4.18, 31.48], [-0.37, 3.49, 29.27], [-0.45, 5.12, 28.14], [-1.82, 4.18, 26.99], [-0.34, 3.49, 24.83], [-1.83, 4.18, 22.68], [-0.48, 5.09, 21.49], [-0.48, 3.4, 20.46], [-4.67, 3.92, 31.48], [-3.2, 3.23, 29.27], [-3.28, 4.87, 28.14], [-4.65, 3.92, 26.99], [-3.18, 3.23, 24.83], [-4.66, 3.95, 22.68], [-3.28, 4.85, 21.51], [-3.19, 3.18, 20.47], [-7.51, 3.66, 31.48], [-6.04, 2.97, 29.27], [-6.12, 4.61, 28.14], [-7.49, 3.66, 26.99], [-6.01, 2.98, 24.83], [-7.49, 3.72, 22.65], [-6.13, 4.65, 21.49], [-6.04, 3.01, 20.43], [-6.48, 11.14, 31.48], [-5.01, 10.45, 29.27], [-8.96, 4.35, 28.14], [-6.46, 11.14, 26.99], [-4.98, 10.45, 24.83], [-6.47, 11.11, 22.67], [-8.97, 4.36, 21.5], [-5.03, 10.45, 20.43], [-0.29, 1.85, 31.48], [-10.42, 5.03, 29.27], [1.1, 2.8, 28.14], [-0.27, 1.86, 26.99], [-10.4, 5.04, 24.83], [-0.27, 1.81, 22.7], [1.06, 2.78, 21.52], [-10.46, 5.01, 20.45], [-3.13, 1.6, 31.48], [-1.65, 0.91, 29.27], [-1.74, 2.54, 28.14], [-3.11, 1.6, 26.99], [-1.63, 0.91, 24.83], [-3.13, 1.56, 22.72], [-1.77, 2.48, 21.63], [-1.7, 0.87, 20.45], [-2.1, 9.07, 31.48], [-0.62, 8.39, 29.27], [-4.57, 2.29, 28.14], [-2.07, 9.08, 26.99], [-0.6, 8.39, 24.83], [-2.09, 9.09, 22.71], [-4.58, 2.31, 21.58], [-0.67, 8.43, 20.47], [2.29, 7.01, 31.48], [-7.84, 10.19, 29.27], [-0.19, 0.22, 28.14], [2.31, 7.01, 26.99], [-7.82, 10.2, 24.83], [2.3, 6.97, 22.66], [-0.21, 0.17, 21.52], [-7.85, 10.16, 20.28]], "largest_force_eV_per_A": 0.023}, "notes_on_the_results": {"warnings": ["ScAs has few states at its Fermi level, which its faces, strain or doping can therefore move, and it's calculated without spin–orbit coupling."]}, "run_times": ["structure search with the learned potential PET-MAD and D3 (190 atoms): 203 s on 16 vCPUs (AMD EPYC).", "r²SCAN+rVV10 relaxation of a slab in our DFT code, 3 runs (70 to 190 atoms): 65 to 656 s each on 16 vCPUs (Intel Xeon).", "r²SCAN+rVV10 single point of a slab in our DFT code, 2 runs (120 to 190 atoms): 45 to 617 s each on 60 vCPUs (AMD EPYC).", "r²SCAN+rVV10 single point of a slab in our DFT code (70 atoms): 193 s on 16 vCPUs (Intel Xeon)."]}